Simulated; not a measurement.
{"formula": "La6SbTe3S2", "space_group": "C2/m", "property": "relaxed structure and formation energy", "method": {"name": "r²SCAN+rVV10", "program": "dft"}, "notes": ["A learned potential took the relaxation's first steps, and DFT finished it. No distortion of lower symmetry was looked for, except any that an order of spins or orbitals brings, so the crystal may be unstable against one.", "The values with spin–orbit coupling rest on a further run, with no atom moved. All the others leave it out.", "The hull is built from a list of measured and predicted phases of these elements, in the same method. Most of those were relaxed by a learned potential and then loosely by DFT, which in a few left the potential's cell as it was.", "The states at the Fermi level are averaged over about 0.1 eV.", "A label such as La1 counts that element's sites, in the structure's order.", "The formation energy is relative to double hcp La, rhombohedral Sb, trigonal Te and orthorhombic S₈.", "Our list of phases has no other structure of this formula, so none was compared."], "values": {"formation_energy_eV_per_atom": -1.981, "energy_above_hull_meV_per_atom": 33, "cohesive_energy_eV_per_atom": 5.47, "band_gap_eV": 0.0, "states_at_fermi_level_per_eV_per_atom": 0.48, "unenhanced_sommerfeld_coefficient_mJ_per_K2_per_mol_of_atoms": 1.12, "density_g_per_cm3": 6.26, "volume_Å3_per_atom": 31.0, "magnetic_order": "none", "formation_energy_with_spin_orbit_eV_per_atom": -1.979, "band_gap_with_spin_orbit_eV": 0.0, "states_at_fermi_level_with_spin_orbit_per_eV_per_atom": 0.48, "dimensions_of_bonding": 3, "is_polar": false, "nearest_neighbours_Å": {"La–S": 2.97, "La–Sb": 3.12, "La–Te": 3.19}, "neighbours": {"La1": "2 S at 2.97 Å, 1 Sb at 3.12 Å, 3 Te (1 at 3.19 and 2 at 3.28 Å) and 1 La at 3.96 Å", "La2": "2 S at 2.97 and 2.98 Å, 1 Sb at 3.13 Å, 3 Te (1 at 3.22, 1 at 3.31 and 1 at 3.32 Å) and 1 La at 4.02 Å", "Sb": "6 La (2 at 3.12 and 4 at 3.13 Å) [octahedron, angles 85 to 95°]", "Te1": "6 La (2 at 3.19 and 4 at 3.31 Å)", "Te2": "6 La (2 at 3.22, 2 at 3.28 and 2 at 3.32 Å)", "S": "6 La (4 at 2.97 and 2 at 2.98 Å)"}, "lowest_mixture_of_other_formulas": [{"formula": "LaS", "space_group": "Fm-3m", "share_of_atoms": 0.333, "formation_energy_eV_per_atom": -2.466, "structure_is_from": "the Materials Project"}, {"formula": "La3SbTe2", "space_group": "Immm", "share_of_atoms": 0.333, "formation_energy_eV_per_atom": -1.768, "structure_is_from": "Alexandria"}, {"formula": "La6SbTe5", "space_group": "C2/m", "share_of_atoms": 0.333, "formation_energy_eV_per_atom": -1.808, "structure_is_from": "Alexandria"}], "energy_above_that_mixture_meV_per_atom": 33}, "structure": {"cell": {"a": 7.627, "b": 13.201, "c": 7.815, "beta": 109}, "sites": [["La", "4i", 0.2768, 0, 0.7818], ["La", "8j", 0.2487, 0.1747, 0.2227], ["Sb", "2a", 0, 0, 0], ["Te", "2d", 0, 0.5, 0.5], ["Te", "4h", 0, 0.1606, 0.5], ["S", "4g", 0, 0.3322, 0]], "relaxed_in": "r²SCAN+rVV10", "before_relaxation": {"source": "a calculated one from the Alexandria database", "space_group": "C2/m", "cell": {"a": 7.647, "b": 13.232, "c": 7.843, "beta": 109.02}, "sites": [["La", "4i", 0.2781, 0, 0.782], ["La", "8j", 0.2497, 0.1749, 0.2231], ["Sb", "2a", 0, 0, 0], ["Te", "2d", 0, 0.5, 0.5], ["Te", "4h", 0, 0.1601, 0.5], ["S", "4g", 0, 0.3321, 0]]}}, "notes_on_the_results": {"notes": ["Through its 3 Te and 2 S, each La shares edges with 8 La, and corners with 9 La (La–S/Te–La 88 to 180°). That count leaves out Sb.", "No lower state came from starting with parallel spins."], "on_the_method": {"known_error": "On compounds with a large volume per atom in our tests, it missed measured formation enthalpies by 0.06 eV per atom and volumes by 1.7% on average. Its competing phases and elements may have used any of our builds. Put on one zero, their energies agreed within 0.13 meV per atom in nine of ten, but about one magnetic run in fifty ended in another state."}}, "run_times": {"relaxation_and_ground_state": ["The learned potential PET-MAD, first guess at the structure, which DFT may not use (12 atoms): 12 s on 4 vCPUs (AMD EPYC).", "r²SCAN+rVV10 single point (12 atoms, 3×3×3 k-mesh, spin-polarised): 31 s on 4 vCPUs (AMD EPYC).", "r²SCAN+rVV10 single point, 4 runs (12 atoms): from 9 s to 15 s (both of those: 100 k-points, spin-polarised, light settings) on 16 vCPUs (AMD EPYC), summing to 44 s.", "r²SCAN+rVV10 relaxation (12 atoms, 96 k-points, 4 steps): 15 s on 16 vCPUs (AMD EPYC).", "r²SCAN+rVV10 single point with band energies (12 atoms, 5×5×5 k-mesh, bands at 189 k-points): 26 s on 16 vCPUs (AMD EPYC).", "r²SCAN+rVV10 single point with density of states (12 atoms, 63 k-points, 504-point k-mesh for the density of states): 28 s on 16 vCPUs (AMD EPYC).", "r²SCAN+rVV10+SOC single point with density of states (12 atoms, 63 k-points, 504-point k-mesh for the density of states): 94 s on 16 vCPUs (AMD EPYC).", "Together these used 58 vCPU-minutes."]}}